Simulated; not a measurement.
{"film": "amorphous InGaZnO₄ of low density (5.53 g/cm³)", "defect": "one added H", "method": "Plane-wave PAW DFT in VASP 6.6.1, with the potentials In_d, Ga_d_GW, Zn, O and H, at 450 eV, in a periodic amorphous cell of about 72 metal atoms, made self-consistent at the one k-point (¼, ¼, ¼). Each run begins with a rough one in PBEsol, which in a charged cell gives a BRMIX warning, as it starts from neutral atoms. Every run is a single point at a structure that r²SCAN relaxed in our DFT code, in a cell that a learned potential had quenched. A defect's structure is a minimum from a search about one site. It needn't be the lowest there, nor its charge the stable one. The cell has one defect for about 100 O, and a uniform background cancels any charge. Its O are matched to the perfect film's by the least movement, which also names any vacant site, and a distance from the defect is from the nearest of that site and its H. r²SCAN and LAK are meta-GGAs, and HSE06 is a screened hybrid. A shift is a core electron's binding energy, as XPS sees it, less its element's mean in the perfect cell. An initial-state shift has no hole, and is that of the depth of r²SCAN's 1s level, for the metals too. A shift with the hole comes from the cost in total energy of taking an electron from one atom's O 1s, In 3d, Ga 2p or Zn 2p shell and out of the cell, while the valence electrons relax, without spin, and the atoms and the other core electrons are held. That cost less the 1s level's depth is set against its mean over eight O, or two atoms of that metal, drawn at random from the perfect cell, and the difference is added to the initial-state shift. A defect's cell is aligned with the perfect one on the levels of the half of the atoms that lie furthest from the defect. The atoms described are any hydroxyl's O, the nearest metal to any H on metal and, where electrons are trapped, the nearby metal or pair of metals whose spheres gain most s electrons in r²SCAN. Beside an H, those must also match the metals that hold the electrons in our DFT code. If that leaves no O or no metal, the most changed one is added, which is that within 4 Å whose 1s level the defect moves most, up or down. In, Ga and Zn count as bonded to O within 2.65, 2.35 and 2.5 Å, and to H within 2.45, 2.2 and 2.25, and H to O within 1.3.", "film's_making": "The film is modelled by 8 cubic, periodic and stoichiometric cells of 168 atoms, with no surface and no hydrogen of their own. A learned potential cooled each from a melt, at 10 K/ps from 1,900 to 700 K, in a swollen box that it then released, which left it less dense, with wider voids. r²SCAN relaxed the cells to zero pressure, though a cube keeps a shear stress of about 1 GPa, and aged them: it put a vacancy (neutral, and +2) or a proton at each O, or a hydride beside each metal atom, relaxed, undid that and relaxed again, and kept any form that was over 0.04 eV lower with no O–O or metal–metal bond. A wider search can still find lower ones. A sputtered or ALD film isn't made so, and its structure may differ.", "known_errors": "An initial-state shift can have the wrong sign beside a defect: in our first 450 or so defects, r²SCAN's hole added 0.4 to 1.0 eV at a hydroxyl, and took 0.3 to 1.0 eV from a metal with trapped electrons, 0.2 ± 0.1 from a hydride's metal and 0.1 ± 0.2 from an O beside a vacancy. Beside a charged defect that was alone, with no free carriers, the shifts would be roughly 0.2 eV higher for each positive charge and lower for each negative one, which can be 100% of them, and that isn't added. The few drawn atoms leave the zero of the shifts with a hole unsure by about 0.04 eV, or 8% of a shift of 0.5 eV. In five defects' cells, a cutoff of 600 eV or four k-points moved r²SCAN's shifts by at most 0.01 eV, or 2% of their mean size. Between gases, such shifts were within about 5% of those of PySCF with all electrons, though each metal had only two or three gases. No larger cell was tried, and no second code has repeated a film.", "lab_check": "Against hydroxyls' measured O 1s shifts in eight crystalline hydroxides and oxyhydroxides, r²SCAN's were 14% (0.16 eV) off on average, mostly too small, which passes our bar of 25%. LAK's and HSE06's were 12% off. In amorphous InGaZnO₄, ZnGa₂O₄ and ZnAl₂O₄, seven separations of O 1s from a metal's line, less the same in that metal's own oxide, were 92% (0.23 eV) off in r²SCAN, which misses that bar, though the sources themselves scatter by 0.1 to 0.3 eV. The shifts of metal–metal bonds in GaSe and InSe had the right sign and were 33% too small, but are too few for a test. No shift at a vacancy or a hydride was checked.", "series": "XPS shifts: added H atoms in amorphous InGaZnO₄ of low density (5.53 g/cm³)", "cell": {"name": "cell 5, site 152", "atoms_with_no_defect": "In24 Ga24 Zn24 O96", "side_Å": 13.09, "film's_density_g/cm³": 5.53}, "charge": "+1", "hydrogen_is": "a hydroxyl", "atoms_within_4_Å_of_the_defect_or_described_below,_by_their_numbers_in_this_cell,_xyz_in_Å": "H 168: 0.00 0.00 0.00; O 140: 0.75 -0.47 0.38; O 76: 0.00 -0.82 -2.31; O 165: -2.38 0.72 0.76; Zn 50: 2.56 0.49 0.23; In 1: 0.90 -2.43 -0.73; In 5: 0.84 -0.98 2.54; O 152: -1.03 -2.78 -0.16; O 80: 1.89 2.29 0.42; O 83: 0.04 1.15 2.90; Ga 44: 1.16 0.46 -2.99; Ga 35: 0.82 2.52 1.88; O 154: 2.62 0.53 -1.91; O 95: 0.68 2.21 -2.51; Zn 54: -2.17 0.23 2.63; In 6: -1.90 -0.49 -2.88; O 155: -1.22 -1.44 2.95; O 81: 1.74 -2.75 1.34; Zn 71: -2.31 2.65 0.46; O 85: 2.78 -0.25 2.35; Ga 26: -3.69 -0.37 0.07; In 7: -1.97 -2.88 1.64; O 86: -0.77 3.51 1.58", "about_this_form": ["The film doesn't go back once this defect is undone, so its changes include a lasting rearrangement."], "atoms": [{"line": "O 1s of atom 140", "is": "a hydroxyl's O", "neighbours_(and_how_many_O_each_metal_has)": "Zn at 2.05 Å (5 O), In at 2.22 Å (6 O), In at 2.25 Å (6 O); H at 0.967 Å", "from_the_defect_Å": 0.97, "in_the_perfect_film": "Zn at 1.89 Å (4 O), Zn at 1.94 Å (4 O), In at 2.19 Å (6 O), In at 2.21 Å (5 O)", "moved_from_there_Å": 0.28, "initial-state_shift_in_r²SCAN_eV": 0.78, "of_which_the_change_from_the_perfect_film_eV": 0.87, "shift_with_the_hole_eV": {"r²SCAN": 1.38, "LAK": 1.5, "HSE06": 1.39}}, {"line": "In 3d of atom 5", "is": "the most changed metal within 4 Å", "neighbours": "O at 2.08, 2.15, 2.17, 2.22, 2.31 and 2.32 Å; nearest metal Zn at 3.23 Å", "from_the_defect_Å": 2.85, "in_the_perfect_film": "O at 2.08, 2.10, 2.19, 2.20, 2.21 and 2.56 Å; nearest metal In at 3.26 Å", "moved_from_there_Å": 0.15, "initial-state_shift_in_r²SCAN_eV": 0.08, "of_which_the_change_from_the_perfect_film_eV": 0.47, "shift_with_the_hole_eV": {"r²SCAN": 0.05, "LAK": 0.09, "HSE06": 0.04}}], "other_atoms_within_4_Å": {"columns": "the atom (and its neighbours), its distance from the defect in Å, its initial-state shift in r²SCAN, and the change in that from the perfect film, in eV", "rows": ["O 76 (In2Ga, was InGaZn) 2.45 0.28 0.17", "O 165 (GaZn2) 2.60 0.54 -0.32", "Zn 50 (5 O, was 4 O) 2.61 -0.12 0.25", "In 1 (6 O, was 5 O) 2.69 0.39 0.04", "O 152 (In2Zn, was In2Zn2) 2.97 -0.70 -0.52", "O 80 (InGaZn) 3.00 0.18 -0.02", "O 83 (InGa2Zn, was InGa2) 3.12 0.62 0.60", "Ga 44 (4 O) 3.24 -0.21 0.05", "Ga 35 (4 O) 3.25 0.34 0.23", "O 154 (InGaZn) 3.29 -0.35 0.04", "O 95 (In2Ga) 3.41 0.14 0.05", "Zn 54 (4 O) 3.42 0.68 0.45", "In 6 (4 O, was 5 O) 3.48 1.06 0.28", "O 155 (In3Zn, was In3) 3.51 0.31 0.93", "O 81 (In4) 3.52 -0.20 0.26", "Zn 71 (4 O) 3.54 -0.02 -0.19", "O 85 (In3Zn, was In3) 3.64 -0.49 0.27", "Ga 26 (4 O) 3.71 0.50 -0.02", "In 7 (5 O) 3.85 -0.09 -0.10", "O 86 (InGa2Zn) 3.93 0.56 0.05"]}, "initial-state_shifts_in_r²SCAN_of_the_cell's_95_O_other_than_a_hydroxyl's": {"mean_change_from_the_perfect_film_of_the_11_within_4_Å_eV": 0.14, "greatest_eV": {"here": 1.22, "at_the_same_sites_in_the_perfect_film": 0.98}, "number_over_+0.8_eV": {"here": 2, "at_the_same_sites_in_the_perfect_film": 4}}, "rough_addition_to_the_shifts_beside_the_defect_if_it_were_alone,_with_no_background_or_free_carriers,_as_a_point_charge_in_the_film's_calculated_static_permittivity_eV": 0.23, "mean_seconds_for_one_hole_on_16_vCPUs,_with_the_last_two_starting_from_r²SCAN's_orbitals": {"the start in PBEsol": 363, "r²SCAN": 560, "LAK": 594, "HSE06": 3018}, "run_times": ["r²SCAN ground state, with core levels and field gradients, in VASP, 2 runs (168 to 169 atoms): 633 to 653 s each on 16 vCPUs (Intel Xeon).", "single points with a core hole in r²SCAN, then LAK, then HSE06, in VASP, 2 runs (169 atoms): 3,516 to 5,558 s each on 16 vCPUs (AMD EPYC, Intel Xeon).", "LAK ground state, with core levels and field gradients, in VASP (169 atoms): 1,000 s on 16 vCPUs (Intel Xeon).", "HSE06 ground state, with core levels and field gradients, in VASP (169 atoms): 4,332 s on 16 vCPUs (AMD EPYC)."]}